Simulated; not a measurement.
{"formula": "ZnBeSi2N4", "space_group": "I-4", "property": "point defect", "of": {"defect": "Li on Be's site"}, "method": {"name": "HSE06 supercell at one k-point, with the atoms held where r²SCAN left them after a search in PBEsol, and corrected for its size", "program": "VASP 6.6.1, with our DFT code for the band gap and the permittivities, and pydefect 0.10.1 for the correction", "known_error": "Only two deep acceptors' levels were checked, which were 0.06 and 0.13 eV deeper than measured; it binds localised holes less deeply than our study in r²SCAN, by up to 2 eV in the widest gaps."}, "notes": ["Charges from +1 to −1 were calculated, in a supercell of 96 atoms whose images lie 9.9 Å apart. There, at one mean-value k-point, away from Γ, VASP relaxed eight defect structures with PBEsol, and then, with r²SCAN, the best at each charge that the defect held. A relaxation stops, often at its first step in the second functional, once it is predicted to gain under 4 meV more in the first or 8 meV in the second, and that gain is counted. One that runs out of steps may have up to 50 meV left. The size correction (after Kumagai and Oba) uses a static permittivity of 8.7 to 9.1 by axis.", "Only the nearest neighbours are listed, so longer bonds may be left out.", "The remaining notes are on the crystal's structure and ground state.", "The gap in r²SCAN is typically 20 to 30% too narrow, by our tests."], "caution": "Some of these results are doubtful; see the notes after them.", "structure": {"cell": {"a": 4.24, "c": 8.256}, "sites": [["Zn", "2a", 0, 0, 0], ["Be", "2c", 0, 0.5, 0.25], ["Si", "2b", 0, 0, 0.5], ["Si", "2d", 0, 0.5, 0.75], ["N", "8g", 0.219, 0.2311, 0.6336]], "relaxed_in": "r²SCAN", "starting_structure": "a calculated one from the Open Quantum Materials Database"}, "values": {"host_band_gap_eV": 4.79, "stable_charges": [0, -1], "further_charges_may_be_stable": true, "transition_levels": [{"charges": "0/-1", "above_valence_band_eV": 0.66, "below_conduction_band_eV": 4.13}]}, "ground_state": {"method": "r²SCAN", "program": "our DFT code", "energy_above_hull_meV_per_atom": 51, "magnetic_order": "none"}, "notes_on_the_results": {"notes": ["VASP then ran HSE06 on two of the defect's structures and on the perfect cell, with the atoms held. Those are the states that were stable in r²SCAN or might become so, and the hybrid hasn't tested any other charge. The valence-band top is the perfect cell's highest level, moved by r²SCAN's step from its k-point to the true top, and the gap of 4.8 eV is HSE06's by our DFT code.", "As the Fermi level rises through the gap, the defect's charge goes from 0 to −1. (0/−1) lies 0.66 eV above the valence-band top and 4.13 eV below the conduction-band bottom. No positive state was found to be stable in the gap (but no starting structure put a second hole into the first one's distortion).", "Counting from the valence-band top, the study from r²SCAN's energies, in the same gap, has (0/−1) at 0.94 eV. That study's energy at a charge of 0 isn't plain r²SCAN's, whose self-interaction tends to spread a carrier. The trapped hole's energy is taken from its orbital, as calculated in the same structure without that carrier.", "At a charge of −1, it has 4 N at 1.97 to 2.00 Å, where Be had 4 N at 1.82 Å. At a charge of 0, with one unpaired electron and 51% of the atoms' spin on one N, it has 4 N at 1.95 to 2.13 Å, where Be had 4 N at 1.82 Å.", "With self-interaction taken out, the study in r²SCAN traps a hole 0.94 eV from the valence-band top, at a charge of 0. Methods can differ by half an eV or more on such a carrier, even on one structure.", "HSE06 often makes so wide a gap too narrow, by a few tenths of an eV or, in the widest, by over 2 eV, so levels may lie further from one edge or both than is given, and one just inside the true gap may be missed."]}, "run_times": {"this_property": ["Our DFT code, r²SCAN single point (8 atoms, 128 k-points): 6 s on 4 vCPUs (Intel Xeon Platinum 8259CL).", "Our DFT code, HSE06 single point with band energies (8 atoms, 75 k-points, bands at 3 k-points): 19 s on 16 vCPUs (AMD EPYC).", "Our DFT code, r²SCAN single point with band energies (8 atoms, 245 k-points, bands at 4 k-points): 7 s on 4 vCPUs (AMD EPYC).", "Our DFT code, r²SCAN DFPT Γ-point phonons, permittivity and Born charges with their ground state (8 atoms, 128 k-points, further k-points of its own for the field's response): 12 s on 16 vCPUs (AMD EPYC).", "pydefect, finite-size charge corrections, 13 runs: 2 to 6 s each on 4 vCPUs, summing to 36 s.", "Its runs, timed or not, include those on the perfect crystal, and the semilocal search for the defect's structures."]}}